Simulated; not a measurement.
{"property": "binding of a point defect to a dislocation", "host": "GaAs", "host_structure": "zinc-blende", "dislocation": "perfect 60° dislocation", "burgers_vector": "1/2⟨110⟩, 4.01 Å long", "line": "⟨110⟩", "glide_plane": "{111}", "core": "Ga core", "form": "glide set, with a 5/7 ring and a single period (rings as seen along the line)", "defect": "C in place of Ga", "series": ["Substitutes for Ga, and its vacancy, at the perfect 60° dislocation (Ga core) in GaAs, by defect", "C in place of Ga at the dislocations of GaAs, by dislocation"], "definition": "The defect's energy in the perfect crystal less that at its best place found at the core, each over the same cell without it, so that a positive value means attraction. The defect is defined by the atoms added and removed, and may take any shape. The main value has the Fermi level at the middle of each method's own gap, and on each side the charge that HSE06 makes stable there, among those found. The cores' own bands keep their filling. The guest has left its site and is bonded to Ga, as when it changes places with a neighbour, both at the core and in the perfect crystal. No start had the guest and that neighbour far apart, which may be lower still.", "cell": "A periodic cell of 576 atoms, 16.0 Å long along the line, has two straight dislocations of opposite sign. Each lies 20 Å from the nearest other, and the cell was strained to cancel its mean stress, except along the line. They were begun undissociated, and the cell is too small for widely split partials. The two cores are chemically unlike, and can carry opposite charges, which shifts each one's electrostatic potential. One dislocation takes the defect.", "method": "Plane-wave PAW DFT in our DFT code, at 0 K, with no vibrations or spin–orbit coupling. Every run has a cutoff of 330 eV (the middle of its fade, and below the program's default for many elements), with our DFT code's larger frozen core for As, and Gaussian smearing of 0.01 eV. r²SCAN relaxed the structures, at its own lattice. The values in HSE06 and a dielectric-dependent r²SCAN hybrid (8.6% exact exchange, which is 1/ε∞ in r²SCAN) are single points on those. Each supercell's energy follows our DFT code's search for lower electronic states, magnetic ones included. The reference is a perfect supercell of 576 atoms with the same length along the line. Forces are under 0.02 eV/Å, at the k-point (¼, ¼, ¼). Charged cells have Kumagai and Oba's correction, with r²SCAN's static permittivity (a mean of 13.7), and the two cells are aligned by the potential at the atoms farthest from the cores. A charge counts only where our own test finds its carriers bound to the defect, and not spread through the cell or along a core. A carrier that only a hybrid's own relaxation would trap is missed.", "search": "At the core the learned potential PET-MAD made 56 relaxations, from unlike sites and from random leaps. At each charge of the main search another learned potential relaxed 36 starts. DFT relaxed 27 structures: the lowest of those and some sites picked for their strain or bonding, and at other charges its own lowest and some with a bond opened, and some in which the guest had changed places with a neighbour, on selected bonds only. The perfect crystal was searched likewise, with 17 in DFT, some from such a change of places.", "known_errors": "This kind of calculation missed its small check against measurements. In Si, r²SCAN binds neutral O 44% and neutral B 90% more strongly than measured, and neutral Au 53% more weakly, though measurements average over sites. A weaker check of sites, mostly against images of nitride alloys, passed with 9 of 10: in eight cases in GaN, AlN and diamond (four from one experiment) r²SCAN puts the solute on the observed side of the core, as its size alone would, and in GaN it picks the dislocation that gathers more Al, but not the one that gathers more Mg. Binding energies in other hosts, and the charge levels, are unchecked. In 15 repeats, a cell with 1.8 times the atoms changed r²SCAN's binding by 0.025 eV (3%) on average, and by up to 0.08 eV (20%) for a charged dopant in GaAs. In 5, a longer line changed it by 0.016 eV (1%) on average. In 29 random cases, two searches from different seeds, one twice as wide and neither with exchanges of atoms, gave main values within 0.05 eV in 25. For a vacancy and an interstitial in SiC they differed by 0.6 and 0.7 eV (19 and 66%). In 6 cases the energy at some charge differed by over 0.1 eV, so the other charges and the levels are less sure. On 67 bindings in 14 semiconductors, r²SCAN in VASP differed by 0.024 eV (2%) on average, and at most by 0.18 eV (43%), for Cu in InP. That leaves out five in which VASP ended in another spin state, and those in which it gave no value. In 58 tests of r²SCAN, PBEsol and RPBE on small cells, these settings gave forces within 0.5% of those at 600 eV with the default cores.", "doubts": ["A charged defect's binding here includes the electrostatic potential of a charged line, which depends on the distance to the other core, and in a real crystal on its screening."], "charge": {"at_the_core": -1, "in_the_perfect_crystal": 1}, "binding_energy_eV": {"r²SCAN": 2.84, "HSE06": 2.85, "dielectric-dependent r²SCAN hybrid": 2.95}, "agreement": "All find attraction. They span 0.11 eV, or 4% of their mean size.", "by_charge": {"+1": {"r²SCAN at the core": "1 As + 3 Ga at 1.98–2.10 Å, 0.0 μB, and metastable, as freeing carriers to a band gains 0.71 eV", "r²SCAN in the perfect crystal": "1 As + 3 Ga at 2.01–2.11 Å, 0.0 μB"}, "0": {"r²SCAN at the core": "2 As + 1 Ga at 1.95–2.06 Å, 1.0 μB, and metastable, as freeing carriers to a band gains 0.67 eV", "r²SCAN in the perfect crystal": "1 As + 3 Ga at 2.06–2.08 Å, 1.0 μB"}, "−1": {"r²SCAN at the core": "1 As + 3 Ga at 1.98–2.03 Å, 0.0 μB", "r²SCAN in the perfect crystal": "3 Ga + 1 As at 2.04–2.06 Å, 0.0 μB", "binding_eV": {"r²SCAN": 3.14, "HSE06": 3.3}}, "−2": {"r²SCAN at the core": "1 As + 2 Ga at 1.95–2.05 Å, 1.0 μB, but not stable while the clean core is neutral, so the core itself may hold these carriers", "r²SCAN in the perfect crystal": "3 Ga + 1 As at 2.02–2.03 Å, 1.0 μB, and metastable, as freeing carriers to a band gains 0.58 eV"}, "−3": {"r²SCAN at the core": "1 As + 2 Ga at 1.89–2.00 Å, 0.0 μB, but not stable while the clean core is neutral, so the core itself may hold these carriers", "r²SCAN in the perfect crystal": "leaves electrons in a band"}}, "charge_levels": {"about": "Transitions between the charges that count, in eV above the perfect crystal's valence edge, so with no shallow, hydrogen-like ones. HSE06 has only the charges that r²SCAN makes stable, or nearly so, in or near its gap, at the core or in the crystal. The core's are given only within the window in which the clean core stays neutral, as judged by the clean array's bands and by opening or forming a bond to trap two carriers, with like trials of one.", "r²SCAN": {"crystal's_gap": 0.96, "in_the_perfect_crystal": {"+1/0": 0.46, "0/−1": 0.79}, "window": [0.16, 0.72], "at_the_core": "none found", "binding_eV_with_the_Fermi_level_at_the_window's_ends": [2.21, 3.06]}, "HSE06": {"crystal's_gap": 1.36, "in_the_perfect_crystal": {"+1/0": 0.75, "0/−1": 1.06}, "window": [0.17, 1.08], "at_the_core": "none found", "binding_eV_with_the_Fermi_level_at_the_window's_ends": [1.83, 3.3]}}, "by_place": {"about": "r²SCAN's binding at each unlike place that it relaxed, with the charge +1 there and in the perfect crystal. It leaves out 4 where the defect didn't hold that charge or the other dislocation changed, which may be lower. In the crystal the guest has changed places with a neighbour, so a place where it has kept its site is omitted, unless that is the best. Where the guest has left its site, x and y are its own, and the volume is that site's.", "columns": ["x from the core's middle (Å)", "y", "the clean site's volume (% over the crystal's)", "nearest atoms", "binding (eV)"], "rows": [[2.7, 3.1, -1.7, "1 As + 3 Ga at 1.98–2.10 Å", 1.17], [-0.6, 3.3, -6.4, "1 As + 3 Ga at 1.97–2.07 Å", 0.82]]}, "structures_in_r²SCAN": {"about": "Of the main states. Atoms are given in Å from the guest, with z along the line, and at the core y normal to {111}. The crystal's nearest neighbours are 2.45 Å apart. A Löwdin charge depends on its basis, and suits only a comparison of the two places.", "clean_core": {"period_ang": 4.01, "in_8.02_ang_of_line": {"rings_of_3_4_5_or_7_atoms": {"5": 2, "7": 6}, "atoms_without_their_four_usual_neighbours": {"Ga bonded to 2 As and 1 Ga": 2, "Ga bonded to 3 As and 1 Ga": 2}}, "shortest_and_longest_bonds_ang": {"Ga–As": [2.38, 2.65], "Ga–Ga": [2.42, 2.42]}, "least_and_greatest_bond_angle_deg": [93, 143]}, "at_the_core": {"ang_from_the_core's_middle": 3.3, "side": "the extra half-plane's (compressed)", "clean_site's_Voronoi_volume_percent_over_the_crystal's": 16.6, "clean_site's_neighbours": {"As": 2, "Ga": 1}, "electron's_potential_energy_at_the_clean_site_over_the_far_atoms'_eV": -0.15, "nearest_atoms": "1 As + 3 Ga at 1.98–2.03 Å", "ang_off_its_site": 2.49, "host_atoms_that_moved_over_0.3_bonds": 1, "Lowdin_charge_e": -0.73, "moment_added_to_the_cell_muB": 0.0, "charge_correction_eV": 0.05, "shape": "The guest has left its site and is bonded to Ga, as when it changes places with a neighbour. The clean site is the one that it has left.", "atoms": ["C 0.00 0.00 0.00", "As 0.35 -1.94 -0.12", "Ga -0.94 0.59 1.68", "Ga -0.95 0.64 -1.67", "Ga 1.90 0.70 -0.19", "As 3.18 -0.10 1.70", "As -3.19 -0.29 -1.74", "Ga 2.54 -2.40 1.25", "Ga 0.43 -2.36 -2.87", "As -1.54 -3.39 0.53", "As -1.15 3.01 1.97", "As 2.19 3.10 -0.18", "As -1.17 3.06 -1.95", "As -0.01 -0.14 -3.85", "As -3.19 -0.24 2.17", "As -0.01 -0.11 3.88", "As 3.21 -0.17 -2.18", "Ga -2.88 -2.73 -1.50"]}, "in_the_perfect_crystal": {"nearest_atoms": "1 As + 3 Ga at 2.01–2.11 Å", "ang_off_its_site": 2.38, "host_atoms_that_moved_over_0.3_bonds": 1, "Lowdin_charge_e": -0.68, "moment_added_to_the_cell_muB": 0.0, "charge_correction_eV": 0.06, "shape": "The guest has left its site and is bonded to Ga, as when it changes places with a neighbour.", "atoms": ["C 0.00 0.00 0.00", "As 0.00 -2.01 0.00", "Ga 1.98 0.74 0.00", "Ga -0.99 0.74 -1.72", "Ga -0.99 0.74 1.72", "As 1.14 -3.11 1.98", "As -2.28 -3.11 0.00", "As 1.14 -3.11 -1.98", "As -3.39 0.10 1.97", "As -3.39 0.10 -1.97", "As 3.40 0.11 1.95", "As 3.40 0.11 -1.96", "As -0.01 0.11 3.93", "As -0.01 0.11 -3.93", "As -1.12 3.24 1.95", "As -1.12 3.24 -1.95", "As 2.25 3.24 0.00"]}}, "run_times": ["r²SCAN relaxation of the host alone in the dipole's cell, with a search for lower electronic states, in our DFT code (576 atoms): 45 s on one H200.", "a search of a defect's sites and shapes, with the learned potential PET-MAD, 2 runs (576 atoms): 278 to 312 s each on 16 vCPUs (AMD EPYC).", "r²SCAN relaxation of the defect in the dipole's cell, with a search for lower electronic states, in our DFT code, 27 runs (576 atoms): 49 to 219 s each on one H100.", "relaxations with a learned potential, and not DFT, 10 runs (576 atoms): 2 to 12 s each on one shared H100.", "r²SCAN relaxation of the host after the guest has left, in the dipole's cell, with a search for lower electronic states, in our DFT code, 6 runs (576 atoms): 52 to 80 s each on one H100.", "HSE06 single point of the defect in the dipole's cell, with a search for lower electronic states, in our DFT code, 2 runs (576 atoms): 101 to 103 s each on one H100.", "HSE06 single point of the host alone in the dipole's cell, with a search for lower electronic states, in our DFT code (576 atoms): 92 s on one H200.", "r²SCAN relaxation of carriers that the clean core traps, in the dipole's cell, with a search for lower electronic states, in our DFT code, 5 runs (576 atoms): 67 to 129 s each on one H100.", "r²SCAN relaxation of carriers that the clean core traps, in the dipole's cell, with a search for lower electronic states, in our DFT code (576 atoms): 73 s on one H200.", "dielectric-dependent r²SCAN hybrid single point of the defect in the dipole's cell, with a search for lower electronic states, in our DFT code (576 atoms): 133 s on one H100.", "dielectric-dependent r²SCAN hybrid single point of the host alone in the dipole's cell, with a search for lower electronic states, in our DFT code (576 atoms): 111 s on one H200.", "r²SCAN relaxation of the host alone in the perfect supercell, with a search for lower electronic states, in our DFT code (576 atoms): 41 s on one H100.", "r²SCAN relaxation of the defect in the perfect supercell, with a search for lower electronic states, in our DFT code, 7 runs (576 atoms): 44 to 136 s each on one H200.", "r²SCAN relaxation of the defect in the perfect supercell, with a search for lower electronic states, in our DFT code, 10 runs (576 atoms): 45 to 163 s each on one H100.", "HSE06 single point of the defect in the perfect supercell, with a search for lower electronic states, in our DFT code, 3 runs (576 atoms): 92 to 110 s each on one H100.", "HSE06 single point of the host alone in the perfect supercell, with a search for lower electronic states, in our DFT code (576 atoms): 87 s on one H200.", "dielectric-dependent r²SCAN hybrid single point of the defect in the perfect supercell, with a search for lower electronic states, in our DFT code (576 atoms): 124 s on one H100.", "dielectric-dependent r²SCAN hybrid single point of the host alone in the perfect supercell, with a search for lower electronic states, in our DFT code (576 atoms): 114 s on one H200."]}